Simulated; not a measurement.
{"formula": "Y3ScZn", "space_group": "Cmcm", "property": "electric field gradients and quadrupole couplings", "method": {"name": "r²SCAN", "program": "dft", "known_error": "In our tests on 74 crystals, none a known magnet or with a U, 83 quadrupole couplings lay typically 10% from the measured ones, but small ones can be far off, and in four salts with nearly degenerate d orbitals Fe's Mössbauer splittings were mostly 1.6 to 3 times too large."}, "notes": ["The gradients are those of the magnetic state, whose order, uneven filling of the orbitals or slight distortion can give a site a gradient or an asymmetry that the structure's symmetry forbids."], "caution": "Some of these results are doubtful; see the notes after them.", "values": {"sites": null}, "structure": {"cell": {"a": 3.569, "b": 28.584, "c": 5.325}, "sites": [["Y", "4c", 0, 0.0449, 0.25], ["Y", "4c", 0, 0.6636, 0.25], ["Y", "4c", 0, 0.8729, 0.25], ["Sc", "4c", 0, 0.2665, 0.25], ["Zn", "4c", 0, 0.4587, 0.25]], "relaxed_in": "r²SCAN", "starting_structure": "a calculated one from the Alexandria database"}, "ground_state": {"method": "r²SCAN", "program": "dft", "energy_above_hull_meV_per_atom": 59, "magnetic_order": "antiferromagnetic"}, "notes_on_the_results": {"notes": ["The gradients are for atoms at rest. Vzz is the tensor's principal value of largest size, in 10²¹ V/m², and η its asymmetry. C_Q is the size of eQVzz/h, for ⁴⁵Sc, which has spin 7/2 and Q = −220 mb (Stone, IAEA, INDC(NDS)-0833, 2021). A site's number counts its element's sites in the structure's order. None is given as a value, since a gradient at Sc didn't settle.", "The gradient at Sc didn't settle, since its Vzz of about +0.67 changes by 0.62 on a coarser mesh of k-points.", "Vzz at other sites: Y1 −1.82, Y2 +5.91, Y3 +8.77, Zn −1.10 (with η = 0.85, so of unsure sign).", "At another element's site that isn't called unsure, a coarser mesh of k-points may change the gradient by up to a quarter, or by 0.04 × 10²¹ V/m² where it is small.", "The remaining notes are on the crystal's structure and ground state.", "DFT often gives a metal weak moments that the real one lacks, so this one's may not be real.", "In its magnetic order, a distortion shifts atoms by up to 0.02 Å, which is averaged out in the structure that is given."]}, "run_times": {"this_property": ["r²SCAN single point with electric field gradients, 2 runs (20 atoms, spin-polarised): 2.9 min (225 k-points) and 3.7 min (400 k-points) on 16 vCPUs (AMD EPYC)."]}}